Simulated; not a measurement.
{"formula": "SrNpZrO6", "space_group": "P-31c", "property": "effective masses", "method": {"name": "r²SCAN without spin–orbit coupling or phonons, as the bare bands' conductivity masses, averaged over each edge's carriers at 300 K", "program": "The DFT code and BoltzTraP2 26.3.1"}, "notes": ["A carrier's mass is the harmonic mean over directions.", "The distance to the next band is the least at one k-point, among the states within 0.1 eV of the edge.", "A density-of-states mass is that of one band with both spins which would hold as many carriers.", "The moments are held in their order, which a real crystal may have lost at 300 K. Another order, even of nearly the same energy, can halve or double a heavy mass.", "Values are capped at 50 mₑ. A heavier mass is only rough, and the interpolation's noise can make it far too light.", "In reality an actinide's 5f bands are much changed by spin–orbit coupling and by correlation, which are left out, so the figures for any edge that is made of them are only a rough guide.", "The remaining notes are on the crystal's structure and ground state.", "A partly filled 5f shell has several states in r²SCAN, and a calculation can end in one that is up to 0.1 eV per atom above the lowest, with another gap and another ranking of the magnetic orders.", "The ground state's moments on neptunium are the spins alone, without the orbital moments that spin–orbit coupling brings. The real moments on neptunium, and their order, may be quite different, or they may vanish.", "r²SCAN puts the filled 5f levels of neptunium too high and the empty ones too low, so the real gap may be much wider than r²SCAN's, as it was by 1.5 to 2 eV in our tests of three dioxides.", "With spin–orbit coupling a gap in r²SCAN is usually too narrow, so it needn't be nearer the real one than the gap without.", "r²SCAN can choose the wrong magnetic order, or give one to a crystal that really has none."], "caution": "Some of these results are doubtful; see the notes after them.", "values": {"electron_mass_mₑ": 26, "electron_masses_by_direction_mₑ": {"in the ab plane": 20, "along c": "over 50"}, "electron_density_of_states_mass_mₑ": 16, "effective_density_of_conduction_states_at_300_K_per_cm3": 1.6e+21, "conduction_bottom_at": "M", "distance_to_the_next_conduction_band_of_its_spin_eV": 0.0, "distance_to_the_conduction_bottom_of_the_other_spin_eV": 0.08, "hole_mass_mₑ": "over 50", "hole_masses_by_direction_mₑ": {"in the ab plane": "over 50", "along c": "over 50"}, "hole_density_of_states_mass_mₑ": 29, "effective_density_of_valence_states_at_300_K_per_cm3": 4e+21, "valence_top_at": "Γ", "distance_to_the_next_valence_band_of_its_spin_eV": 0.0, "distance_to_the_valence_top_of_the_other_spin_eV": 0.82}, "structure": {"cell": {"a": 5.633, "c": 10.291}, "sites": [["Sr", "2b", 0, 0, 0], ["Np", "2c", "1/3", "2/3", 0.25], ["Zr", "2d", "2/3", "1/3", 0.25], ["O", "12i", 0.0054, 0.3733, 0.1447]], "relaxed_in": "r²SCAN", "starting_structure": "a calculated one from the Alexandria database"}, "ground_state": {"method": "r²SCAN", "program": "dft", "energy_above_hull_meV_per_atom": 82, "magnetic_order": "ferromagnetic", "kind_of_order_is_decided_in_this_method": false}, "notes_on_the_results": {"notes": ["Electrons, whose edge lies at M: 19.6 mₑ in the ab plane and 69 along c, with a harmonic mean of 25.8. Their density-of-states mass, that of one band with both spins which would hold as many carriers as all their valleys do, is 16.1 mₑ. At the edge's own wavevector, the next band of its spin lies 0.06 eV higher. Among the states within 0.1 eV of the edge, that vertical distance falls to zero. The other spin's edge lies about 0.08 eV higher.", "The valence band comes within 0.02 eV of its top at M too.", "Holes, whose edge lies at Γ: 180 mₑ in the ab plane and 71 along c, with a harmonic mean of 120. Their band comes within 0.02 eV of that edge at M, where the gap counts as direct. Their density-of-states mass, that of one band with both spins which would hold as many carriers as all their valleys do, is 29.4 mₑ. At the edge's own wavevector, the next band of its spin lies 0.07 eV lower. Among the states within 0.1 eV of the edge, that vertical distance falls to zero. The other spin's edge lies about 0.82 eV lower.", "HSE06 puts a band edge in another valley, so the masses may differ from these.", "The gap of these bands, 2.09 eV, is well under HSE06's, 3.88, so their edges may be other states than the real ones, or have other shapes.", "The interpolation failed our checks on a uniform k-mesh of 256 points, so these masses are from one of 600, with any finer points near the band edges.", "The remaining notes are on the crystal's structure and ground state.", "The magnetic order is undecided, since the lowest states are too close to rank with confidence."], "on_the_method": {"known_error": "We have no test on magnets or on bands as narrow as its electrons' and holes', whose masses depend strongly on the functional, and whose real carriers often hop as small polarons."}}, "run_times": {"this_property": ["r²SCAN single point with band energies, 9 runs (18 atoms, 196 k-points, spin-polarised): from 22 s (bands at 1 k-point) to 3.2 min (bands at 407 k-points) on 16 vCPUs, summing to 11 min.", "BoltzTraP2, band interpolation and Boltzmann transport, 2 runs (18 atoms, 18 bands): 6 s (82 irreducible k-points) and 10 s (439 irreducible k-points) on 4 vCPUs (AMD EPYC).", "Together these used 3.0 vCPU-hours."]}}